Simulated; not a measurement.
{"material": "amorphous Si₂N₂O", "defect": "Se in place of N", "method": "These results are calculated by density functional theory, in the hybrid HSE06 unless a key names another functional. The film is modelled by 6 periodic cells, with no surface, which were chosen from 32 for a low energy, a wide gap and few dangling bonds. First the learned potential PET-MAD-S 1.6 quenched 1 from the melt at about 60 K/ps, with springs to keep hot anions from pairing; learned NEP potentials quenched 5 from the melt at about 4 K/ps and a chosen density, with springs against gas molecules, and the learned PET-MAD-S 1.6 annealed those. r²SCAN then aged each by keeping whichever of over 100 local disturbances lowered it, and r²SCAN+rVV10 relaxed it to zero stress. Plain r²SCAN then relaxed its atoms once more. Each site is a random N atom of a cell. The film only relaxes about the defect, and isn't melted or annealed with it, so an impurity that was there during growth may be bonded otherwise. Our plane-wave PAW DFT code relaxed each charge at fixed volume and spin, first in r²SCAN (500 eV) from distorted starts and from the neighbouring charges' structures, and then in HSE06 (450 eV) from the best of those, at the k-point (¼, ¼, ¼), with Γ too for the band edges. Spin–orbit coupling and zero-point motion are left out. Charged cells have Kumagai and Oba's correction, and vertical levels that of Gake et al., both in our own code, with the film's dielectric constants from perturbation theory in r²SCAN, at Γ in one to three of its cells.", "known_error": "In our tests, mostly on vacancies, H and main-group guests in oxides and nitrides, a site's thermodynamic level in HSE06 moved by 0.05 eV in VASP at the same structures (root mean square), by 0.2 in a cell four times as large, and by 0.2 with 60% more starts, which moved a mean of six sites by 0.1. Most hardly moved, and a few by 1 eV or more. Those starts moved HSE06's vertical levels by 0.4 eV, and formation energies in both HSE06 and r²SCAN by 0.2, apart from two sites in Si₃N₄. Where we compared them, HSE06's gaps of such cells lay from about 1.5 eV under measured ones (SiO₂ and AlN) to about 1 over (Nb₂O₅), so whether a level near an edge is in a real film's gap isn't settled.", "check_against_measurements": "We found no measured level of an identified defect in an amorphous nitride. In HSE06, eleven vertical levels in amorphous oxides were 0.9 eV from measured absorption, photoemission and detrapping energies (root mean square), which misses our bar of 0.6, though an absorption also has the attraction that these leave out. The error in a change was 1.2 eV, against 2.1 for predicting none. HSE06's thermodynamic levels in two silicate glasses failed against redox potentials in melts: under 80% of pairs were in order, and changes were worse than predicting none. A melt compensates each charge and these cells don't, and the errors follow the defect's charge, by about 1 eV for each unit.", "warnings": ["Some of these results are doubtful; see the notes after them."], "definitions": "A level is the Fermi level at which two relaxed charges are equal in energy, whatever barrier lies between them. A vertical level keeps the atoms of its first charge, and has no attraction between electron and hole. Each method's edges are its own highest filled and lowest empty levels of the same cell with nothing added. They can be tail states, and they and the film's own traps can lie on the miscoordinated atoms that a fast quench leaves. U is the level at which a charge gains an electron less that at which it loses one. It is given only at sites where every carrier is on or beside the defect, so its mean needn't be the difference of the mean levels. A carrier counts as spread if under about half of it lies in a sphere of 15 atoms' volume. So small a cell can't hold a shallow, hydrogen-like state. A state with no unpaired electron is spin-restricted. Each method has its own state of each charge, which is the lowest that it found, except that one with a spread carrier has to be 0.7 eV lower to count, and one with a carrier trapped elsewhere 0.5 eV. Charges that weren't tried can be lower, as the film itself can trap further carriers. A bond is any contact within 0.45 Å of the covalent radii's sum that no third atom bridges at over 80°. Formation energies have the Fermi level at the method's own valence edge, and exchange atoms with trigonal Se and N₂ molecules. They leave out what the glass itself gained, where undoing the defect shows a gain. An atom's spin or share is that in its Voronoi cell.", "charges_tried": ["+2", "+1", "0", "−1"], "site": "1 of 6", "place_angstrom": [4.88, 2.7, 8.5], "bonds_of_the_N_that_was_there_in_r2scan": "Si at 1.69, Si at 1.71, Si at 1.72 Å", "the_host_cells_atoms_by_number_of_bonds_in_r2scan": {"N": {"3": 44}, "O": {"2": 22}, "Si": {"4": 44}}, "structure_before_relaxing_made_from_the_r2scan_host": {"lattice_angstrom": [[11.022, -0.137, 0.061], [-0.137, 10.921, 0.035], [0.061, 0.035, 10.791]], "positions_angstrom": {"N1": [3.45, 0.89, 3.95], "N2": [7.99, 3.3, 9.17], "N3": [1.53, 9.65, 4.34], "N4": [6.12, 5.06, 7.89], "N5": [3.49, 0.44, 9.02], "N6": [10.26, 2.83, 3.14], "N7": [5.55, 7.4, 6.23], "N8": [6.37, 1.04, 4.39], "N9": [5.03, 4.61, 10.49], "N10": [3.64, 9.05, 10.58], "N11": [4.93, 0.68, 6.58], "N12": [4.54, 2.79, 2.05], "N13": [6.62, 2.12, 0.44], "N14": [1.38, 8.79, 1.58], "N15": [0.16, 9.2, 6.72], "N16": [6.08, 4.74, 2.17], "N17": [4.64, 6.94, 9.14], "N18": [0.5, 1.02, 10.42], "N19": [4.67, 9.4, 4.94], "N20": [1.73, 7.89, 9.53], "N21": [10.86, 1.03, 7.78], "N22": [0.22, 6.28, 5.93], "N23": [6.95, 2.76, 6.6], "N24": [2.53, 2.38, 7.16], "N25": [7.3, 9.43, 4.46], "N26": [10.36, 9.59, 9.31], "N27": [8.84, 5.11, 7.34], "N28": [10.56, 7.89, 3.03], "N29": [3.05, 0.75, 0.91], "N30": [2.53, 7.8, 6.18], "N31": [8.3, 6.75, 2.13], "N32": [10.37, 7.36, 0.24], "N33": [9.1, 0.98, 10.05], "N34": [9.21, 7.87, 5.26], "N35": [0.75, 1.43, 5.12], "N36": [8.6, 5.72, 10.04], "N37": [2.05, 6.96, 3.7], "N38": [0.64, 3.85, 7.04], "N39": [9.26, 0.19, 4.24], "N40": [9.79, 4.44, 0.94], "N41": [3.1, 6.57, 0.95], "N42": [4.09, 9.12, 7.78], "N43": [10.11, 7.2, 8.21], "O44": [8.88, 10.09, 6.84], "O45": [9.87, 9.85, 1.2], "O46": [10.54, 3.34, 9.5], "O47": [2.37, 10.61, 6.56], "O48": [6.84, 0.93, 8.58], "O49": [6.06, 7.17, 3.55], "O50": [3.49, 4.93, 3.18], "O51": [5.25, 3.57, 4.64], "O52": [3.29, 4.76, 8.22], "O53": [2.64, 5.07, 5.75], "O54": [0.96, 5.16, 2.22], "O55": [7.74, 3.3, 3.99], "O56": [2.48, 2.73, 9.91], "O57": [1.22, 2.88, 1.32], "O58": [0.76, 0.7, 2.84], "O59": [7.61, 0.08, 2.02], "O60": [5.17, 0.2, 2.26], "O61": [9.73, 3.52, 5.61], "O62": [5.55, 10.76, 10.72], "O63": [5.86, 6.99, 0.84], "O64": [9.43, 5.41, 3.97], "O65": [7.38, 7.38, 8.23], "Si66": [5.92, 6.76, 7.84], "Si67": [9.25, 3.81, 4.11], "Si68": [10.39, 4.69, 6.56], "Si69": [5.65, 3.52, 0.91], "Si70": [5.9, 1.73, 7.52], "Si71": [6.59, 2.67, 4.93], "Si72": [6.59, 6.4, 2.18], "Si73": [6.31, 0.56, 1.16], "Si74": [4.82, 4.06, 3.15], "Si75": [1.79, 0.45, 4.12], "Si76": [10.37, 7.54, 6.53], "Si77": [-0.01, 8.1, 9.4], "Si78": [3.89, 10.71, 10.58], "Si79": [7.62, 0.06, 3.66], "Si80": [3.29, 2.1, 8.67], "Si81": [8.79, 9.6, 5.28], "Si82": [3.92, 1.23, 2.32], "Si83": [9.26, 6.14, 0.75], "Si84": [4.81, 4.37, 8.78], "Si85": [4.87, 0.24, 4.88], "Si86": [9.22, 4.12, 10.12], "Si87": [6.03, 8.3, 4.73], "Si88": [10.08, 10.69, 10.61], "Si89": [1.87, 6.44, 5.35], "Si90": [4.15, 8.36, 6.25], "Si91": [1.65, 9.28, 5.99], "Si92": [9.28, 7.0, 3.66], "Si93": [0.86, 2.12, 6.69], "Si94": [7.5, 4.04, 7.65], "Si95": [10.61, 1.26, 3.86], "Si96": [2.34, 4.12, 7.06], "Si97": [3.67, 10.72, 7.55], "Si98": [4.69, 6.29, 10.82], "Si99": [10.53, 1.73, 9.34], "Si100": [10.69, 8.48, 1.47], "Si101": [2.33, 8.04, 0.41], "Si102": [8.66, 6.42, 8.5], "Si103": [7.6, 1.76, 9.76], "Si104": [0.05, 3.86, 1.82], "Si105": [10.28, 10.24, 7.7], "Si106": [1.23, 8.39, 3.25], "Si107": [1.76, 1.75, 0.3], "Si108": [2.42, 5.86, 2.42], "Si109": [3.47, 8.23, 9.07], "Se110": [4.88, 2.7, 8.5]}}, "gap_in_hse06_ev": 5.14, "gap_in_r2scan_ev": 4.16, "levels": [{"charges": "+2/+1", "above_valence_edge_in_hse06_ev": -0.42, "below_conduction_edge_in_hse06_ev": 5.55, "above_valence_edge_in_r2scan_ev": -0.68, "notes_on_hse06": ["Here it lies below the valence edge, so charge +2 is at best metastable."]}, {"charges": "+1/0", "above_valence_edge_in_hse06_ev": 4.04, "below_conduction_edge_in_hse06_ev": 1.09, "above_valence_edge_in_r2scan_ev": 3.31, "notes_on_hse06": ["Here a carrier lies mainly on the film's atoms beyond the defect's first neighbours at charge 0, in a trap that the film has anyway or that the defect made."]}, {"charges": "0/−1", "above_valence_edge_in_hse06_ev": 3.52, "below_conduction_edge_in_hse06_ev": 1.61, "above_valence_edge_in_r2scan_ev": 2.89, "notes_on_hse06": ["Here a carrier lies mainly on the film's atoms beyond the defect's first neighbours at charge 0 and −1, in a trap that the film has anyway or that the defect made."]}, {"charges": "+1/−1", "above_valence_edge_in_hse06_ev": 3.78, "below_conduction_edge_in_hse06_ev": 1.35, "above_valence_edge_in_r2scan_ev": 3.1, "notes_on_hse06": ["Here a carrier lies mainly on the film's atoms beyond the defect's first neighbours at charge −1, in a trap that the film has anyway or that the defect made."]}], "vertical_levels": [{"from_charge": "+2", "to_charge": "+1", "above_valence_edge_in_hse06_ev": 0.5, "below_conduction_edge_in_hse06_ev": 4.64}], "states_in_hse06": [{"charge": "+2", "unpaired_electrons": 1, "carriers": "on or beside the defect", "formation_energy_in_r2scan_ev": 4.05, "correction_included_in_hse06_ev": 1.4, "bonds_of_the_added_Se": "Si at 2.22, Si at 2.29, Si at 2.35 Å", "atoms_with_most_spin": [{"atom": "N13", "spin": 0.45, "from_the_added_atom_angstrom": 2.7, "bonds": "Si at 1.80, Si at 1.85, Si at 1.86 Å"}, {"atom": "Se110", "spin": 0.39}], "unpaired_electrons_tried_in_either_method": [1], "starts": {"HSE06": 2, "r²SCAN": 12}, "largest_force_ev_per_angstrom": 0.031, "relaxed_positions_of_atoms_that_moved_over_0.15_angstrom": {"N5": [3.33, 0.34, 9.02], "N9": [5.0, 4.79, 10.6], "O48": [7.1, 0.77, 8.48], "O56": [2.22, 2.68, 9.91], "O63": [5.88, 7.13, 0.94], "Si66": [6.03, 6.85, 7.77], "Si70": [6.19, 1.47, 7.35], "Si80": [2.96, 1.97, 8.71], "Si84": [4.71, 4.97, 8.89], "Si98": [4.69, 6.45, 10.99], "Se110": [5.06, 2.64, 8.97]}}, {"charge": "+1", "unpaired_electrons": 0, "lowest_of_the_charges_tried_at_fermi_levels": "below 3.78 eV", "formation_energy_in_r2scan_ev": 3.37, "correction_included_in_hse06_ev": 0.43, "bonds_of_the_added_Se": "Si at 2.17, Si at 2.25, Si at 2.28 Å", "unpaired_electrons_tried_in_either_method": [0], "starts": {"HSE06": 1, "r²SCAN": 9}, "largest_force_ev_per_angstrom": 0.021, "relaxed_positions_of_atoms_that_moved_over_0.15_angstrom": {"N5": [3.31, 0.34, 9.0], "N9": [5.03, 4.78, 10.59], "O48": [7.04, 0.82, 8.52], "O56": [2.16, 2.66, 9.87], "O63": [5.89, 7.13, 0.94], "Si70": [6.13, 1.52, 7.39], "Si80": [2.96, 1.98, 8.67], "Si84": [4.69, 4.91, 8.87], "Si98": [4.72, 6.42, 10.98], "Se110": [4.99, 2.65, 8.98]}}, {"charge": "0", "unpaired_electrons": 1, "carriers": "some trapped elsewhere in the film", "formation_energy_in_r2scan_ev": 6.68, "bonds_of_the_added_Se": "Si at 2.17, Si at 2.25, Si at 2.28 Å", "atoms_with_most_spin": [{"atom": "Si92", "spin": 0.51, "from_the_added_atom_angstrom": 8.0, "bonds": "O at 1.68, N at 1.73, N at 1.94, N at 1.96 Å"}, {"atom": "N34", "spin": 0.11, "from_the_added_atom_angstrom": 7.8, "bonds": "Si at 1.68, Si at 1.72, Si at 1.96 Å"}], "other_minima": [{"uncorrected_energy_over_this_in_hse06_ev": 0.17, "unpaired_electrons": 1}, {"uncorrected_energy_over_this_in_hse06_ev": 1.13, "unpaired_electrons": 1}], "unpaired_electrons_tried_in_either_method": [1], "starts": {"HSE06": 4, "r²SCAN": 17}, "largest_force_ev_per_angstrom": 0.024, "relaxed_positions_of_atoms_that_moved_over_0.15_angstrom": {"N5": [3.33, 0.33, 8.99], "N9": [4.99, 4.76, 10.58], "N15": [0.35, 9.18, 6.94], "N18": [0.42, 0.94, 10.58], "N21": [11.01, 1.01, 7.89], "N34": [9.4, 8.02, 5.41], "O44": [9.04, 10.23, 6.87], "O45": [9.73, 9.76, 1.23], "O47": [2.51, 10.6, 6.44], "O48": [7.05, 0.81, 8.52], "O56": [2.16, 2.63, 9.86], "Si66": [6.03, 6.83, 7.77], "Si70": [6.15, 1.53, 7.38], "Si76": [10.48, 7.58, 6.62], "Si80": [2.97, 1.97, 8.66], "Si84": [4.69, 4.91, 8.86], "Si92": [9.08, 7.05, 3.74], "Si98": [4.68, 6.41, 10.97], "Se110": [5.0, 2.65, 8.97]}}, {"charge": "−1", "unpaired_electrons": 0, "carriers": "some trapped elsewhere in the film", "lowest_of_the_charges_tried_at_fermi_levels": "above 3.78 eV", "formation_energy_in_r2scan_ev": 9.56, "correction_included_in_hse06_ev": 0.34, "bonds_of_the_added_Se": "Si at 2.17, Si at 2.25, Si at 2.28 Å", "shortest_new_or_shortened_unbridged_contacts_between_the_films_cations": ["Si87–Si92 at 2.42 Å"], "trapped_pairs": [{"what": "a pair of electrons", "mainly_on": [{"atom": "Si87", "share": 0.22, "from_the_added_atom_angstrom": 6.9, "bonds": "O at 1.65, N at 1.77, N at 1.87, Si at 2.42 Å"}, {"atom": "N34", "share": 0.17, "from_the_added_atom_angstrom": 7.9, "bonds": "Si at 1.68, Si at 1.72, Si at 1.94 Å"}, {"atom": "Si92", "share": 0.17, "from_the_added_atom_angstrom": 7.9, "bonds": "O at 1.68, N at 1.77, N at 1.94, N at 1.98, Si at 2.42 Å"}]}], "other_minima": [{"uncorrected_energy_over_this_in_hse06_ev": 0.61, "unpaired_electrons": 0, "carriers": "on or beside the defect"}, {"uncorrected_energy_over_this_in_hse06_ev": 1.02, "unpaired_electrons": 2}], "unpaired_electrons_tried_in_either_method": [0, 2], "starts": {"HSE06": 3, "r²SCAN": 36}, "largest_force_ev_per_angstrom": 0.02, "relaxed_positions_of_atoms_that_moved_over_0.15_angstrom": {"N5": [3.38, 0.31, 8.96], "N7": [5.78, 7.4, 6.14], "N9": [4.98, 4.76, 10.56], "N15": [0.45, 9.15, 6.98], "N18": [0.41, 0.94, 10.6], "N19": [4.52, 9.53, 4.89], "N21": [11.07, 1.01, 7.91], "N25": [7.38, 9.42, 4.59], "N28": [10.39, 7.88, 3.08], "N30": [2.7, 7.76, 6.13], "N34": [9.49, 8.07, 5.44], "O44": [9.12, 10.25, 6.88], "O45": [9.7, 9.75, 1.22], "O48": [7.05, 0.82, 8.51], "O49": [5.92, 7.17, 3.39], "O56": [2.15, 2.59, 9.82], "Si66": [6.06, 6.85, 7.75], "Si70": [6.15, 1.55, 7.38], "Si76": [10.55, 7.59, 6.65], "Si80": [2.99, 1.93, 8.63], "Si81": [8.92, 9.68, 5.35], "Si84": [4.7, 4.92, 8.85], "Si87": [6.83, 7.74, 4.64], "Si90": [4.37, 8.39, 6.05], "Si91": [1.81, 9.25, 5.99], "Si92": [9.02, 7.06, 3.84], "Si98": [4.68, 6.41, 10.94], "Si100": [10.56, 8.4, 1.51], "Si105": [10.49, 10.23, 7.79], "Si106": [1.07, 8.37, 3.3], "Se110": [5.0, 2.66, 8.97]}}], "notes_on_the_results": {"warnings": ["In Si₃N₄, in both HSE06 and r²SCAN, a longer search lowered a few sites of defects in place of N by 2 eV or more, as the network rebonded about them, so these formation energies are the least settled."]}}